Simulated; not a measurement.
{"title": "Diffusion of Zn through OsAl, by Al vacancies", "series": ["Guests in OsAl, on the Al site", "Zn in intermetallic compounds, on a host atom's site"], "method": "Plane-wave PAW DFT in our DFT code, in a neutral periodic cell of the ideal crystal, of fixed size, at 0 K, with no zero-point energy or spin–orbit coupling. The learned potentials PET-MAD-S 1.6 and PET-OMat-S 1.0 proposed starting structures, and give none of the values. r²SCAN relaxed them with quicker settings: a 2×2×2 k-mesh, a smearing of 0.2 eV, coarser grids, larger cores for a host's late metals, and plane waves that fade out around 390 eV. r²SCAN's energies are single points at those structures, on a 5×5×5 mesh (interpolated from a coarser one) with that cutoff at 570 eV and a search for lower electronic and magnetic states, and are extrapolated from a smearing of 0.1 eV to none. PBEsol, RPBE and optB86b-vdW gave single points on the coarse mesh, with spin only where r²SCAN has moments and with those structures stretched to each one's own lattice, and take r²SCAN's correction for the mesh.", "search": "As the barrier was high, each potential led a search of its own. In the one that is kept, the potential found 14 forms and tried 79 paths between them. Over both, r²SCAN made 41 relaxations, screened the saddles that could matter by single points, and made 18 climbing-image elastic bands, from bent starts. No saddle's vibrations were calculated. The search allows one vacancy, within 5.4 Å of the guest, and at most one host atom on a wrong site, so it leaves out clusters of vacancies. This is diffusion through the perfect lattice, while in a real film grain boundaries are often much faster.", "definitions": "The migration barrier is the highest saddle of the lowest path found on which the guest can travel without end, over the defect's lowest form. The pair has to travel as a whole, so the vacancy must also get round the guest, or leave it and come back. A binding energy is positive where the two attract. The activation energies are the highest saddle over the lone guest on its site, with and without the cost of making the vacancy, and hold at low temperature while few guests are paired. But where a vacancy costs less than the binding energy, most guests on these sites are paired in equilibrium, so the one with equilibrium vacancies counts from the pair, and equals the migration barrier. Clusters aren't allowed for. A guest that prefers another sort of site has to pay that difference too. A removed host atom goes to a reservoir at either of two limits. Each is where the host meets that pure element (hexagonal close-packed Os; face-centred cubic Al) or, if that comes first, where the other element's vacancies cost nothing. Each method has its own limits, which are named as in r²SCAN. These are outer bounds, which ignore antisites, the host's other compounds and any that the guest would form. A relaxation volume is by how much the defect would swell a free crystal, and directions are on the conventional cell's three axes.", "known_errors": "Against measurements, the main method's activation energies with equilibrium vacancies, taken at a pure element's chemical potential or midway between the two and not at these records' narrower limits, were 51% off on average (2.25 eV, and at worst 101% too high, for Mo in MoSi₂) for 10 cases in TiC, ZrC, NbC, NiAl, MoSi₂, TiSi₂, CoSi₂ and TiN, and 9 were too high. That misses our mark for the values. The other functionals erred alike. The cell's size and the search's limits explain a part. The rest, which wasn't tested, is probably that real samples are off stoichiometry, and diffuse by clusters of defects or along boundaries. So diffusion in a real film may be many decades faster. The barrier wasn't checked apart from the other terms. In tests, a final mesh 1.6 times as dense moved 9 barriers by 0.01 eV on average (0.4% of their size, and 0.03 eV at most), and 21 vacancies' formation energies by 0.03 eV on average (1.4% of their size, and 0.13 eV at most). Cells of twice the size moved 14 barriers by 0.09 eV on average (3.0% of their size, and 0.39 eV at most), and 12 vacancies' formation energies by 0.07 eV on average (2.3% of their size, and 0.29 eV at most). VASP in our DFT code's place moved 7 barriers by 0.01 eV on average (0.3% of their size, and 0.02 eV at most), and 4 vacancies' formation energies by 0.01 eV on average (0.3% of their size, and 0.02 eV at most). The search can miss a lower path or form. Of 53 routes that a test searched again, twice as hard and with other potentials, 4 ended with a saddle or a resting form over 0.1 eV lower, and 2 with one that much higher, by up to 23% of the barrier. Binding energies are less sure in proportion. The denser mesh moved 7 of them by 0.03 eV on average (9% of their size, and 0.06 eV at most), and the larger cells moved 10 by 0.04 eV (10%, and 0.14 eV at most).", "doubts": ["Some of these results are doubtful; see the notes after them."], "host": {"name": "OsAl", "structure": "CsCl type", "space_group": "Pm-3m (221)", "r²SCAN lattice constants, Å": [2.998, 2.998, 2.998], "r²SCAN bulk modulus, GPa": 253, "supercell": "108 sites, at least 12.72 Å from their images", "formation energy, eV per atom": {"r²SCAN": -0.44, "PBEsol": -0.35, "RPBE": -0.36, "optB86b-vdW": -0.37}, "r²SCAN mean Bader charges, e": {"Os": -2.29, "Al": 2.29}, "r²SCAN chemical potentials, in eV from the pure elements'": {"Os-rich": {"Os": 0.0, "Al": -0.89}, "Al-rich": {"Os": -0.89, "Al": 0.0}}}, "values": {"migration barrier, eV": {"r²SCAN": 4.1, "PBEsol": 3.89, "RPBE": 3.65, "optB86b-vdW": 3.64}, "vacancy's formation energy, eV": {"against pure Al": {"r²SCAN": 3.09, "PBEsol": 3.01, "RPBE": 2.78, "optB86b-vdW": 2.98}, "Os-rich": {"r²SCAN": 2.2, "PBEsol": 2.31, "RPBE": 2.06, "optB86b-vdW": 2.25}, "Al-rich": {"r²SCAN": 3.09, "PBEsol": 3.01, "RPBE": 2.78, "optB86b-vdW": 2.98}}, "activation energy with equilibrium vacancies, eV": {"Os-rich": {"r²SCAN": 6.03, "PBEsol": 5.96, "RPBE": 5.44, "optB86b-vdW": 5.64}, "Al-rich": {"r²SCAN": 6.92, "PBEsol": 6.67, "RPBE": 6.16, "optB86b-vdW": 6.38}}, "the lone vacancy": "It rebuilds itself, which gains 1.41 eV in r²SCAN with the quicker settings. Empty or shared site: Os. An atom of Os stands on a site of Al.", "binding energy of the lowest pair, eV": {"r²SCAN": 0.27, "PBEsol": 0.24, "RPBE": 0.27, "optB86b-vdW": 0.24}, "activation energy at a fixed concentration of vacancies, eV": {"r²SCAN": 3.83, "PBEsol": 3.65, "RPBE": 3.38, "optB86b-vdW": 3.39}, "the path's highest hop that moves the guest": {"in which": "the guest moves 2.66 Å and an atom of Os moves 1.76 Å", "its top over the lowest pair, eV": {"r²SCAN": 2.22, "PBEsol": 2.24, "RPBE": 2.05, "optB86b-vdW": 2.12}}, "directions": "That barrier is for travel in all three dimensions.", "agreement": "r²SCAN, PBEsol, RPBE and optB86b-vdW put the migration barrier from 3.64 to 4.10 eV, a spread of 11% of r²SCAN's value."}, "rates": {"about": "Each is log₁₀ of a rate in s⁻¹, as ν exp(−E/kT) with that functional's energy. ν is 6.8 THz, the frequency in a sine-shaped well of the limiting hop's r²SCAN height, length and mass. That leaves out the entropy and the number of equivalent hops, which can add two or more decades, and an error of 0.1 eV is 0.75 decades at 400 °C.", "one pair's passages over the highest saddle": {"100 °C": {"r²SCAN": -42.6, "PBEsol": -39.8, "RPBE": -36.5, "optB86b-vdW": -36.3}, "400 °C": {"r²SCAN": -17.9, "PBEsol": -16.3, "RPBE": -14.5, "optB86b-vdW": -14.4}, "800 °C": {"r²SCAN": -6.4, "PBEsol": -5.5, "RPBE": -4.3, "optB86b-vdW": -4.2}}}, "the lowest form, in r²SCAN": {"form": "The guest is on a site of Al, 0.12 Å from its centre. Empty or shared site: Os (2.5 Å from the guest). An atom of Os (3.9 Å from the guest) stands on a site of Al.", "guest's nearest atoms' distances, Å": {"Os": [2.59, 2.59, 2.59, 2.6, 2.6, 2.6, 2.71], "Al": [2.91, 2.91, 2.92, 3.09, 3.09, 3.11]}, "guest's Bader charge, e": 0.39, "guest's Bader volume, Å³": 11.1, "guest's moment, μB": 0.0, "relaxation volume, Å³": -1.1, "atoms around the guest (x y z from it, Å)": "Os 1.63 1.43 1.42; Os -1.42 1.42 -1.63; Os -1.46 -1.58 1.45; Os 1.54 1.41 -1.54; Os 1.54 -1.55 1.40; Os -1.41 -1.55 -1.54; Os 1.56 -1.56 -1.56; Al 0.08 -0.06 2.90; Al 0.05 2.91 -0.05; Al -2.91 -0.07 -0.08; Al 3.09 -0.09 -0.09; Al 0.09 -0.09 -3.09; Al 0.09 -3.10 -0.09"}, "the highest saddle, in r²SCAN": {"on a hop in which": "an atom of Al moves 3.12 Å", "that atom's nearest atoms' distances, Å": {"Os": [2.37, 2.37, 2.37, 2.37]}, "guest's nearest atoms' distances, Å": {"Os": [2.57, 2.57, 2.58, 2.58, 2.6, 2.6, 2.61, 2.61], "Al": [2.95, 2.97, 3.01, 3.06, 3.06, 3.34]}, "guest's Bader charge, e": 0.41, "guest's Bader volume, Å³": 9.9, "guest's moment, μB": 0.0, "relaxation volume, Å³": 1.1, "atoms around the guest (x y z from it, Å)": "Os -1.38 -1.65 -1.41; Os 1.38 -1.66 -1.41; Os 1.55 1.46 1.46; Os -1.55 1.46 1.46; Os 1.47 1.49 -1.54; Os -1.47 1.49 -1.54; Os 1.69 -1.35 1.47; Os -1.69 -1.34 1.47; Al 0.00 0.01 2.95; Al 0.00 2.97 0.00; Al 0.00 -0.07 -3.01; Al 3.06 0.02 -0.14; Al -3.06 0.02 -0.14; Al 0.00 -3.00 1.47"}, "path": {"about": "Energies here are r²SCAN's with the quicker settings, over form A, which is the lowest with the final ones. These hops can be repeated without end, and each round advances the guest by 3.0 Å along [0 0 1] on average.", "forms": {"A": {"energy, eV": 0.0, "form": "The guest is on a site of Al, 0.12 Å from its centre. Empty or shared site: Os (2.5 Å from the guest). An atom of Os (3.9 Å from the guest) stands on a site of Al."}, "B": {"energy, eV": 1.65, "form": "The guest is on a site of Os, 0.3 Å from its centre. Empty or shared sites: Al (2.8 Å from the guest), Al (2.8 Å from the guest), Os (3.3 Å from the guest). An atom of Os lies off the sites, 2.53 Å from the guest. An atom of Os lies off the sites, 2.53 Å from the guest."}, "C": {"energy, eV": 1.67, "form": "The guest is on a site of Al, 0.01 Å from its centre. Empty site: Al (4.2 Å from the guest)."}, "D": {"energy, eV": 1.66, "form": "The guest is on a site of Al, 0.01 Å from its centre. Empty site: Al (3.0 Å from the guest)."}}, "hops": [{"from": "A", "to": "B", "in which": "the guest moves 2.66 Å and an atom of Os moves 1.76 Å", "top, eV": 2.26}, {"from": "B", "to": "A", "in which": "the guest moves 2.66 Å and an atom of Os moves 1.76 Å", "top, eV": 2.26}, {"from": "A", "to": "C", "in which": "an atom of Os moves 2.14 Å", "top, eV": 2.24}, {"from": "C", "to": "D", "in which": "an atom of Al moves 3.12 Å", "top, eV": 4.16}, {"from": "D", "to": "C", "in which": "an atom of Al moves 3.12 Å", "top, eV": 4.16}, {"from": "C", "to": "A", "in which": "an atom of Os moves 2.14 Å", "top, eV": 2.24}]}, "notes_on_the_results": {"doubts": ["A host atom's hop limits the path, and atoms can take wrong sites well under its top. Cycles with two host atoms on wrong sites weren't tried, so the barrier is an upper bound."]}, "run_times": ["r²SCAN relaxation of the perfect supercell, in our DFT code (108 atoms): 31 s on 16 vCPUs (AMD EPYC).", "r²SCAN single points at the full cutoff, on the fine mesh with a search for lower electronic states, and on the coarse mesh, in our DFT code, 8 runs (107 to 108 atoms): 37 to 53 s each on one H100.", "single points in PBEsol, RPBE, optB86b-vdW, in our DFT code, 4 runs (107 to 108 atoms): 10 to 29 s each on one H100.", "relaxations of a reference crystal or molecule in each functional, in our DFT code, 8 runs (1 to 2 atoms): 6 to 20 s each on 8 vCPUs (AMD EPYC, Intel Xeon).", "a search for forms and paths with the learned potential PET-MAD-S 1.6, which only proposes structures (107 atoms): 971 s on 8 vCPUs (AMD EPYC).", "a stretch of the search for the lowest path, which is many r²SCAN relaxations and elastic bands, in our DFT code, 2 runs (107 atoms): 102 to 252 s each on one H100.", "a search for forms and paths with the learned potential PET-OMat-S 1.0, which only proposes structures (107 atoms): 838 s on 8 vCPUs (AMD EPYC).", "a search for single sites' forms with the learned potential PET-MAD-S 1.6, which only proposes structures, 2 runs (107 to 108 atoms): 63 to 162 s each on 4 vCPUs (AMD EPYC, Intel Xeon).", "r²SCAN relaxations of one site, in our DFT code, 2 runs (107 to 108 atoms): 71 to 82 s each on 8 vCPUs (AMD EPYC, Intel Xeon 6975P-C)."]}